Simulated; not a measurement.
{"formula": "ScMnRu2C", "space_group": "P4/mmm", "property": "relaxed structure and formation energy", "method": {"name": "r²SCAN", "program": "dft", "known_error": "On magnetic metals in our tests, it missed measured formation enthalpies by 0.08 eV per atom and volumes by 2% on average. Its competing phases and elements may have used any of our builds. Put on one zero, their energies agreed within 0.13 meV per atom in nine of ten, but about one magnetic run in fifty ended in another state."}, "notes": ["A learned potential took the relaxation's first steps, and DFT finished it. No distortion of lower symmetry was looked for, except any that an order of spins or orbitals brings, so the crystal may be unstable against one.", "The hull is built from a list of measured and predicted phases of these elements, in the same method. Most of those were relaxed by a learned potential and then loosely by DFT, which in a few left the potential's cell as it was.", "In our tests the cohesive energies of 22 transition metals missed by 0.4 eV per atom on average, and a compound carries its elements' errors in proportion.", "The states at the Fermi level are averaged over about 0.1 eV.", "Our list of phases has no other structure of this formula, so none was compared.", "r²SCAN can give a metal moments that are too large, or that the real one lacks, and can choose the wrong order."], "structure": {"cell": {"a": 4.117, "c": 3.886}, "sites": [["Sc", "1a", 0, 0, 0], ["Mn", "1c", 0.5, 0.5, 0], ["Ru", "2e", 0, 0.5, 0.5], ["C", "1d", 0.5, 0.5, 0.5]], "relaxed_in": "r²SCAN", "before_relaxation": {"source": "a calculated one from the Alexandria database", "space_group": "P4/mmm", "cell": {"a": 4.123, "c": 3.88}, "sites": [["Sc", "1a", 0, 0, 0], ["Mn", "1c", 0.5, 0.5, 0], ["Ru", "2e", 0, 0.5, 0.5], ["C", "1d", 0.5, 0.5, 0.5]]}}, "values": {"formation_energy_eV_per_atom": -0.331, "energy_above_hull_meV_per_atom": 15, "cohesive_energy_eV_per_atom": 5.82, "band_gap_eV": 0.0, "states_at_fermi_level_per_eV_per_atom": 0.42, "unenhanced_sommerfeld_coefficient_mJ_per_K2_per_mol_of_atoms": 0.98, "density_g_per_cm3": 7.92, "volume_Å3_per_atom": 13.17, "magnetic_order": "antiferromagnetic", "kind_of_order_is_decided_in_this_method": true, "net_moment_μB_per_formula_unit": 0.0, "dimensions_of_bonding": 3, "is_polar": false, "nearest_neighbours_Å": {"Mn–C": 1.94, "Ru–C": 2.06, "Sc–Ru": 2.83}, "neighbours": {"Sc": "8 Ru at 2.83 Å and 4 Mn at 2.91 Å [cuboctahedron]", "Mn": "2 C at 1.94 Å (180° apart), 8 Ru at 2.83 Å and 4 Sc at 2.91 Å", "Ru": "2 C at 2.06 Å (180° apart), 4 Sc at 2.83 Å, 4 Mn at 2.83 Å and 4 Ru at 2.91 Å", "C": "2 Mn at 1.94 Å and 4 Ru at 2.06 Å [CMn₂Ru₄ octahedron]"}, "shortest_distances_of_other_pairs_Å": {"Sc–Sc": 3.89, "Mn–Mn": 3.89}, "lowest_mixture_of_other_formulas": [{"formula": "MnRu", "space_group": "Pm-3m", "share_of_atoms": 0.4, "formation_energy_eV_per_atom": -0.122, "structure_is_by_analogy": true}, {"formula": "Sc3RuC4", "space_group": "C2/m", "share_of_atoms": 0.356, "formation_energy_eV_per_atom": -0.589, "structure_is_from": "the Materials Project"}, {"formula": "ScRu2", "space_group": "P6_3/mmc", "share_of_atoms": 0.133, "formation_energy_eV_per_atom": -0.404, "structure_is_from": "the Materials Project"}, {"formula": "ScRu3C", "space_group": "Pm-3m", "share_of_atoms": 0.111, "formation_energy_eV_per_atom": -0.305, "structure_is_from": "the Materials Project"}], "energy_above_that_mixture_meV_per_atom": 15}, "notes_on_the_results": {"notes": ["The formation energy is relative to hcp Sc (ferromagnetic in r²SCAN, unlike the real metal; the moments lower that metal by about 40 meV per Sc atom), antiferromagnetic δ-Mn (lower in r²SCAN than its usual form), hcp Ru and graphite."]}, "run_times": {"relaxation_and_ground_state": ["The learned potential PET-OMat, first guess at the structure, which DFT may not use (5 atoms): 13 s on 4 vCPUs (AMD EPYC).", "r²SCAN single point, 12 runs: from 7 s (5 atoms, 640 k-points, light settings) to 29 s (10 atoms, 648 k-points, spin-polarised) on 4 vCPUs (AMD EPYC), summing to 3.1 min.", "r²SCAN relaxation (5 atoms, 588 k-points, spin-polarised, 6 steps): 21 s on 4 vCPUs (AMD EPYC).", "r²SCAN relaxation, 2 runs (spin-polarised): 10 s (5 atoms, 1,296 k-points, 4 steps) and 13 s (10 atoms, 300 k-points, 5 steps) on 16 vCPUs (AMD EPYC).", "r²SCAN single point with band energies (10 atoms, 648 k-points, bands at 165 k-points, spin-polarised): 20 s on 16 vCPUs (AMD EPYC).", "Together these used 26 vCPU-minutes."]}}